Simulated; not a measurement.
{"formula": "Sb2S6O21", "space_group": "P-1", "property": "point defect", "of": {"defect": "interstitial H"}, "method": {"name": "r²SCAN+rVV10 supercell at one k-point, searched from several starting structures in PBEsol, corrected for its size, and set against HSE06's band edges", "program": "VASP 6.6.1, with our DFT code for the band edges and the permittivity, and pydefect 0.10.1 for the correction", "known_error": "Hydrogen's levels were 0.07 eV from measured ones on average in eight semiconductors, though in wide gaps it came out deep where a shallow state is also seen; formation energies were 0.5 eV off for Schottky and Frenkel pairs, nearly all in halides, and a like calculation of neutral oxygen vacancies was 0.8 eV off."}, "notes": ["Charges from +1 to −1 were calculated, in a supercell of 116 atoms whose images lie 11.1 Å apart. There, at one mean-value k-point, away from Γ, VASP relaxed eleven defect structures with PBEsol, and then, with r²SCAN+rVV10, the best at each charge that the defect held. A relaxation stops, often at its first step in the second functional, once it is predicted to gain under 4 meV more in the first or 8 meV in the second, and that gain is counted. One that runs out of steps may have up to 50 meV left. The size correction (after Kumagai and Oba) uses a static permittivity of 7 to 22 by axis.", "Only its likeliest places were calculated, so a lower one may have been missed. Only the nearest neighbours are listed, so longer bonds may be left out. HSE06 often makes so wide a gap too narrow, by a few tenths of an eV or, in the widest, by over 2 eV, so levels may lie further from one edge or both than is given, and one just inside the true gap may be missed. The edges' error also passes into the formation energies of charged states, and of those with a shallow or localised carrier.", "The remaining notes are on the crystal's structure and ground state.", "The gap in r²SCAN+rVV10 is typically 20 to 30% too narrow, by our tests.", "With spin–orbit coupling a gap in r²SCAN+rVV10 is usually too narrow, so it needn't be nearer the real one than the gap without."], "caution": "The crystal's structure or ground state is in some doubt; see the notes after the results.", "structure": {"cell": {"a": 6.625, "b": 9.602, "c": 12.172, "alpha": 87.78, "beta": 83.79, "gamma": 83.77}, "sites": [["Sb", "2i", 0.211, 0.4079, 0.2856], ["Sb", "2i", 0.2356, 0.0819, 0.7436], ["S", "2i", 0.0878, 0.3231, 0.9243], ["S", "2i", 0.1097, 0.7005, 0.4563], ["S", "2i", 0.2863, 0.0247, 0.2078], ["S", "2i", 0.3464, 0.4357, 0.7556], ["S", "2i", 0.4301, 0.8091, 0.9096], ["S", "2i", 0.4722, 0.7721, 0.5469], ["O", "2i", 0.0026, 0.2937, 0.4357], ["O", "2i", 0.0548, 0.3405, 0.0404], ["O", "2i", 0.0667, 0.6255, 0.1454], ["O", "2i", 0.0818, 0.8239, 0.3876], ["O", "2i", 0.0891, 0.5694, 0.4009], ["O", "2i", 0.1129, 0.9655, 0.176], ["O", "2i", 0.1753, 0.1752, 0.8983], ["O", "2i", 0.2331, 0.5619, 0.7216], ["O", "2i", 0.2485, 0.1334, 0.2879], ["O", "2i", 0.272, 0.8993, 0.8556], ["O", "2i", 0.287, 0.4109, 0.8865], ["O", "2i", 0.299, 0.311, 0.7024], ["O", "2i", 0.3269, 0.8427, 0.6272], ["O", "2i", 0.3511, 0.6753, 0.4738], ["O", "2i", 0.3797, 0.7828, 0.0238], ["O", "2i", 0.3799, 0.092, 0.0929], ["O", "2i", 0.4093, 0.1442, 0.5287], ["O", "2i", 0.4009, 0.3499, 0.4057], ["O", "2i", 0.4305, 0.562, 0.2495], ["O", "2i", 0.448, 0.9139, 0.2375], ["O", "2i", 0.4889, 0.311, 0.1562]], "relaxed_in": "r²SCAN+rVV10", "starting_structure": "a measured one from the Crystallography Open Database"}, "values": {"host_band_gap_eV": 5.97, "stable_charges": [1, -1], "transition_levels": [{"charges": "+1/-1", "above_valence_band_eV": 2.79, "below_conduction_band_eV": 3.19}], "formation_energy_with_fermi_level_at_valence_band_top_eV": {"+1": -1.59, "0": 1.95, "-1": 3.98}, "formation_energy_with_fermi_level_in_mid_gap_eV": 0.99, "growth_for_these_energies": {"favours_the_defect": "most", "chemical_potentials_from_elements_at_0_K_eV": {"H": -1.15}, "in_equilibrium_with": ["solid Sb₂(SO₄)₃ from OQMD", "solid SO₂ from the Materials Project", "solid H₂SO₄ from the Materials Project"]}}, "ground_state": {"method": "r²SCAN+rVV10", "program": "our DFT code", "energy_above_hull_meV_per_atom": 0, "magnetic_order": "none"}, "notes_on_the_results": {"notes": ["Aligned by the mean electrostatic potential, HSE06's valence-band top lies 0.66 eV below r²SCAN+rVV10's, and its conduction-band bottom 0.37 eV above r²SCAN+rVV10's, whose gap is 4.95 eV with the supercell's settings. These values leave out spin–orbit coupling, which narrows the ground state's gap by 0.16 eV. Unless it is said below, a deep level stays put while those edges move, so its depth changes by that edge's shift.", "The level (+1/−1) takes more than one electron at once (negative U), and there the charge 0 lies 0.76 eV higher.", "At a charge of +1, it has 1 O at 1.04 Å. At a charge of −1, it has 1 S at 1.34 Å, and one S atom has moved 0.8 Å towards it.", "From H₂ gas at 1000 K and 1 bar, whatever else that would form, H⁺ costs −2.03 eV with the Fermi level at the valence-band top.", "H₂ and O₂ are taken as no richer than at 1000 K and 1 bar, and all else is at 0 K. Steam and hydrogen's other gaseous compounds are counted only as solids at 0 K, so in a crystal that hydrogen reduces easily the true formation energy is higher. With the Fermi level less than 1.59 eV above the valence-band top, or less than 2.00 eV below the conduction-band bottom, its energy is below zero, so it would form until it had pushed the Fermi level back.", "The remaining notes are on the crystal's structure and ground state.", "The ground state's band edges weren't searched for again with spin–orbit coupling, so its gap with that may be too wide."]}, "run_times": {"this_property": ["Our DFT code, r²SCAN single point, 2 runs (58 atoms): 12 s (12 k-points) and 37 s (60 k-points) on 16 vCPUs (AMD EPYC).", "Our DFT code, r²SCAN single point with band energies, 3 runs (58 atoms): from 29 s (30 k-points, bands at 4 k-points) to 54 s (12 k-points, bands at 87 k-points) on 16 vCPUs (AMD EPYC), summing to 2.1 min.", "Our DFT code, HSE06 single point with band energies (58 atoms, 8 k-points, bands at 4 k-points): 6.4 min on 32 vCPUs (AMD EPYC).", "Our DFT code, r²SCAN DFPT Γ-point phonons, permittivity and Born charges with their ground state (58 atoms, 12 k-points, further k-points of its own for the field's response): 4.3 min on 16 vCPUs (AMD EPYC).", "pydefect, finite-size charge corrections, 20 runs: 2 to 4 s each on 4 vCPUs (AMD EPYC), summing to 55 s.", "Its runs, timed or not, include those on the perfect crystal, and any on an element, but not those behind its hull of competing phases."]}}